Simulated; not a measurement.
{"formula": "Y4ON3", "space_group": "Pm-3m", "property": "surface energy and work function", "of": {"face": "(1 0 0)", "terminations": ["Y2N2, with Y2ON at 2.43 Å beneath it as cut", "Y2ON, with Y2N2 at 2.43 Å beneath it as cut"]}, "method": {"name": "r²SCAN on a slab", "program": "dft", "known_error": "In our r²SCAN tests, work functions were 0.2 eV too low on average and up to 0.7 (37 faces of 16 crystals), and five elements' mean surface energies within 21% of measurement; compounds' are untested."}, "notes": ["The surface stress is rough: in our test on one face of a metal, it went from 0.8 to 1.9 N/m with the mesh and the thickness.", "The cut breaks 12.7 Y–N (2.43 Å) and 4.2 Y–O (2.43 Å) bonds per nm², for the two new faces together.", "The slab's two sides differ, so its energy and stress are their means, and any pair of numbers is in the order of the terminations.", "The slab is bare and stoichiometric. A learned potential (PET-OMat) chose its cut and starting positions, from which r²SCAN relaxed it, with its middle held. A reconstruction may have been missed, and no other thickness was tried."], "caution": "Some of these results are doubtful; see the notes after them.", "values": {"mean_surface_energy_J_per_m2": 1.17, "work_function_eV": [1.48, 1.69], "mean_tensile_surface_stress_averaged_over_directions_N_per_m": 2.5, "outer_atoms_move_out_from_slab_middle_A": [{"Y": -0.04, "N": -0.09}, {"Y": -0.09, "O": -0.09, "N": -0.01}]}, "structure": {"cell": {"a": 4.864}, "sites": [["Y", "1a", 0, 0, 0], ["Y", "3c", 0, 0.5, 0.5], ["O", "1b", 0.5, 0.5, 0.5], ["N", "3d", 0.5, 0, 0]], "relaxed_in": "r²SCAN", "starting_structure": "a calculated one from the Open Quantum Materials Database", "slab": {"atoms": 24, "thickness_A": 14.6, "surface_cell": {"a": 4.86, "b": 4.86, "gamma": 90.0}}}, "ground_state": {"method": "r²SCAN", "program": "dft", "energy_above_hull_meV_per_atom": 14, "magnetic_order": "none"}, "notes_on_the_results": {"notes": ["Those differ slightly, which adds to the error of any difference between the runs, and can by itself fail a check."]}, "run_times": {"this_property": ["The learned potential PET-OMat, first guess at the structure, which DFT may not use (8 atoms): 10 s on 4 vCPUs (Intel Xeon).", "The learned potential PET-OMat, screening and relaxations of candidate slabs, 3 runs (at most 112 atoms): from 25 s (1 face) to 99 s (7 faces) on 16 vCPUs (AMD EPYC), summing to 2.8 min.", "r²SCAN relaxation in a fixed cell, 2 runs (cell with vacuum): 82 s (24 atoms, 64 k-points, 6 steps) and 8.2 min (40 atoms, 32 k-points, 7 steps) on 16 vCPUs.", "r²SCAN single point, 2 runs (cell with vacuum): 23 s (24 atoms, 144 k-points) and 67 s (40 atoms, 60 k-points) on 16 vCPUs (AMD EPYC).", "r²SCAN single point, 3 runs (8 atoms): from 14 s (2,016 k-points) to 65 s (1,824 k-points) on 4 vCPUs, summing to 2.4 min.", "r²SCAN single point, 2 runs (cell with vacuum): 16 s (24 atoms, 96 k-points) and 47 s (40 atoms, 60 k-points) on 16 vCPUs (AMD EPYC).", "r²SCAN relaxation in a fixed cell, 2 runs (cell with vacuum): 22 s (24 atoms, 48 k-points, 6 steps) and 1.8 min (40 atoms, 32 k-points, 7 steps) on 16 vCPUs.", "Together these used 4.7 vCPU-hours.", "These runs were for 4 cuts of its faces together."]}}